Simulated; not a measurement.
{"formula": "Sr2InN", "space_group": "Cmcm", "property": "Bader charges", "method": {"name": "r²SCAN+rVV10, with Bader's analysis of the density", "program": "our DFT code", "known_error": "In our tests on over 100 crystals, our DFT code's and VASP's mean charges of an element differed by 0.01 e in the median, and by about 0.3 e at most, in perchlorates, where our DFT code's match a calculation with all the electrons."}, "notes": ["A Bader charge is not an oxidation state: in a salt it's usually smaller, and in an alloy it also counts how the atoms share the space.", "Our own script averages the atoms' charges, and gives any maximum of the density on a bond between two like atoms of a non-metal or metalloid to those atoms.", "Electrons between the atoms, as in an electride, count as an atom's unless the density has a maximum there."], "values": {"mean_charges_e": {"Sr": 1.34, "In": -0.73, "N": -1.94}, "mean_basin_volumes_Å3": {"Sr": 20.5, "In": 40.6, "N": 21.0}}, "structure": {"cell": {"a": 3.689, "b": 21.154, "c": 5.256}, "sites": [["Sr", "4c", 0, 0.1166, 0.25], ["Sr", "4c", 0, 0.283, 0.25], ["In", "4c", 0, 0.4645, 0.25], ["N", "4c", 0, 0.6981, 0.25]], "relaxed_in": "r²SCAN+rVV10", "starting_structure": "a calculated one, made by putting other elements into a structure from the Materials Project or the Crystallography Open Database and relaxing it with the learned potential PET-OMat"}, "ground_state": {"method": "r²SCAN+rVV10", "program": "our DFT code", "energy_above_hull_meV_per_atom": 20, "magnetic_order": "none"}, "run_times": {"this_property": ["Our DFT code, r²SCAN+rVV10 single point with Bader charges (8 atoms, 450 k-points): 10 s on 16 vCPUs (AMD EPYC)."]}}